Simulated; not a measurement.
{"formula": "Ce2CrN3", "space_group": "Immm", "property": "Bader charges", "method": {"name": "r²SCAN, with Bader's analysis of the density", "program": "our DFT code", "known_error": "In our tests on over 100 crystals, our DFT code's and VASP's mean charges of an element differed by 0.01 e in the median, and by about 0.3 e at most, in perchlorates, where our DFT code's match a calculation with all the electrons."}, "notes": ["A Bader charge is not an oxidation state: in a salt it's usually smaller, and in an alloy it also counts how the atoms share the space.", "Our own script averages the atoms' charges, and gives any maximum of the density on a bond between two like atoms of a non-metal or metalloid to those atoms.", "Electrons between the atoms, as in an electride, count as an atom's unless the density has a maximum there.", "The remaining notes are on the crystal's structure and ground state.", "r²SCAN leaves the 4f electron of trivalent Ce at the Fermi level, which can make an insulator a metal. A partly filled 4f shell has several states in r²SCAN, and a calculation can end in one that is up to 0.1 eV per atom above the lowest.", "r²SCAN can give a metal moments that are too large, or that the real one lacks, and can choose the wrong order."], "structure": {"cell": {"a": 3.425, "b": 3.831, "c": 12.476}, "sites": [["Ce", "4i", 0, 0, 0.354], ["Cr", "2a", 0, 0, 0], ["N", "2d", 0.5, 0, 0.5], ["N", "4i", 0, 0, 0.1662]], "relaxed_in": "r²SCAN", "starting_structure": "a calculated one from the Materials Project"}, "values": {"mean_charges_e": {"Ce": 1.89, "Cr": 1.03, "N": -1.6}, "mean_basin_volumes_Å3": {"Ce": 16.6, "Cr": 11.6, "N": 12.4}}, "ground_state": {"method": "r²SCAN", "program": "our DFT code", "energy_above_hull_meV_per_atom": 0, "magnetic_order": "antiferromagnetic"}, "run_times": {"this_property": ["Our DFT code, r²SCAN single point with Bader charges (12 atoms, 512 k-points, spin-polarised): 63 s on 16 vCPUs (AMD EPYC)."]}}